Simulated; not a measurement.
{"formula": "Sn2SbTe", "space_group": "I4_1/amd", "property": "orbital make-up of the electronic states", "method": {"name": "r²SCAN+rVV10, with Löwdin's projections of the states", "program": "our DFT code", "known_error": "In our tests on 61 crystals, our DFT code and VASP agreed within 0.05 eV on a centre and 1 point on a share nine times in ten, but another choice of orbitals often changes a share by 10 to 60% of itself, and typically moves a centre by 0.1 eV, or by 0.3 for an early metal's d and 0.7 for a metal's p."}, "notes": ["Our DFT code projects the states on free atoms' orbitals, made orthogonal by Löwdin's method, and our own script averages over energy, so counts and shares are approximate.", "A shell's centre is the mean energy of the middle 80% of its filled states, over all its element's atoms, and its marks are the means around their 10% and 90% points. Its count includes its share of the bonds, so a formally empty shell has one too.", "Energies are from the Fermi level, and states are counted down to −17 eV. A shell may have gaps between its marks, so its centre is a mean and needn't be a level. Weight in a distant band can pull a mark far out, and the centre too.", "Densities of states are of both spins, and are converged to about 5%, except beside narrow peaks and in dips. Those at the Fermi level are averaged over about 0.1 eV, so beside a steep edge they take in its tail.", "The rest of the states lies in shells that aren't named, such as most elements' outer s, or in no orbital, as between the atoms.", "These states are calculated without spin–orbit coupling, which would split Sb 5p, Sn 5p and Te 5p."], "structure": {"origin_choice": 2, "cell": {"a": 6.163, "c": 12.541}, "sites": [["Sn", "8e", 0, 0.25, 0.1175], ["Sb", "4a", 0, 0.75, 0.125], ["Te", "4b", 0, 0.25, 0.375]], "relaxed_in": "r²SCAN+rVV10", "starting_structure": "a calculated one from the Alexandria database"}, "values": {"filled_shells": {"Sn 5s": {"electrons_per_atom": 1.7, "centre_eV": -6.62, "lower_mark_eV": -10.2, "upper_mark_eV": -1.4}, "Sn 5p": {"electrons_per_atom": 2.2, "centre_eV": null, "lower_mark_eV": null, "upper_mark_eV": -0.9}, "Sb 5s": {"electrons_per_atom": 1.6, "centre_eV": -9.24, "lower_mark_eV": -10.7, "upper_mark_eV": -4.6}, "Sb 5p": {"electrons_per_atom": 3.4, "centre_eV": -2.9, "lower_mark_eV": -7.3, "upper_mark_eV": -0.7}, "Te 5s": {"electrons_per_atom": 1.8, "centre_eV": -11.55, "lower_mark_eV": -12.5, "upper_mark_eV": -6.9}, "Te 5p": {"electrons_per_atom": 4.2, "centre_eV": -3.11, "lower_mark_eV": -6.6, "upper_mark_eV": -1.0}}, "states_at_the_fermi_level_per_eV_per_atom": 0.37, "mean_states_per_eV_per_atom_in_ranges_from_the_fermi_level": {"−1.5 to 0 eV": 0.48, "−0.3 to 0 eV": 0.45, "0 to 0.3 eV": 0.37, "0 to 1.5 eV": 0.34}, "shares_at_the_fermi_level_percent": {"Sb 5p": 30, "Sn 5p": 28, "Te 5p": 19, "Sn 5s": 18, "Sb 5s": 2, "Te 5s": 1, "the rest": 3}, "states_at_the_fermi_level_per_eV_per_atom_of_its_element": {"Sn 5s": 0.14, "Sn 5p": 0.2, "Sb 5s": 0.024, "Sb 5p": 0.44, "Te 5s": 0.015, "Te 5p": 0.28}}, "ground_state": {"method": "r²SCAN+rVV10", "program": "our DFT code", "energy_above_hull_meV_per_atom": 24, "magnetic_order": "none"}, "notes_on_the_results": {"notes": ["Part of Sn 5p lies far down, among the s bands, which pull its lower mark down to −10.3 eV, and can pull its centre too, which comes out at −3.66 eV, so neither is given as a value.", "Within 1.5 eV of the Fermi level the density of states, per eV and atom and averaged over about 0.1 eV, is highest (0.67) at the upper end of that range. Within 1.5 eV of the Fermi level it is lowest (0.043) at +0.80 eV."]}, "run_times": {"this_property": ["Our DFT code, r²SCAN+rVV10 single point with density of states (8 atoms, 7×7×7 k-mesh, 12×12×12 k-mesh for the density of states): 23 s on 16 vCPUs (AMD EPYC)."]}}